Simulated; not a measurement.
{"formula": "Mg3In4Sn2", "space_group": "C2/c", "property": "relaxed structure and formation energy", "method": {"name": "r²SCAN", "program": "dft", "known_error": "On alloys and other crystals with few anions or none in our tests, it missed measured formation enthalpies by 0.05 eV per atom and volumes by 1.5% on average. Its competing phases and elements may have used any of our builds. Put on one zero, their energies agreed within 0.13 meV per atom in nine of ten, but about one magnetic run in fifty ended in another state."}, "notes": ["A learned potential took the relaxation's first steps, and DFT finished it. No distortion of lower symmetry was looked for, except any that an order of spins or orbitals brings, so the crystal may be unstable against one.", "The values with spin–orbit coupling rest on a further run, with no atom moved. All the others leave it out.", "The hull is built from a list of measured and predicted phases of these elements, in the same method. Most of those were relaxed by a learned potential and then loosely by DFT, which in a few left the potential's cell as it was.", "The states at the Fermi level are averaged over about 0.1 eV.", "A label such as Mg1 counts that element's sites, in the structure's order.", "The formation energy is relative to hcp Mg, tetragonal In and grey Sn.", "Our list of phases has no other structure of this formula, so none was compared.", "r²SCAN puts grey tin, the reference for Sn, about 0.1 eV per atom too far below white tin, the metal (against the real difference in Mehl et al., arXiv:2010.07168). So a metal's formation energy can be about 0.1 eV too high for each Sn atom, as our fit to measured intermetallics also finds, with a wide scatter. That changes its energy above the hull only where elemental Sn is a competing phase."], "values": {"formation_energy_eV_per_atom": -0.042, "energy_above_hull_meV_per_atom": 88, "cohesive_energy_eV_per_atom": 2.4, "band_gap_eV": 0.0, "states_at_fermi_level_per_eV_per_atom": 0.38, "unenhanced_sommerfeld_coefficient_mJ_per_K2_per_mol_of_atoms": 0.89, "density_g_per_cm3": 5.82, "volume_Å3_per_atom": 24.41, "magnetic_order": "none", "formation_energy_with_spin_orbit_eV_per_atom": -0.043, "band_gap_with_spin_orbit_eV": 0.0, "states_at_fermi_level_with_spin_orbit_per_eV_per_atom": 0.38, "dimensions_of_bonding": 3, "is_polar": false, "nearest_neighbours_Å": {"In–In": 3.11, "Mg–Sn": 3.13, "Mg–In": 3.15}, "neighbours": {"Mg1": "8 In (4 at 3.15, 2 at 3.16 and 2 at 3.28 Å) and 2 Sn at 3.21 Å", "Mg2": "4 Sn at 3.13 to 3.22 Å and 6 In at 3.18 to 3.31 Å", "In1": "4 In at 3.11 to 3.22 Å, 5 Mg at 3.15 to 3.31 Å and 1 Sn at 3.23 Å", "In2": "2 In at 3.14 and 3.15 Å, 5 Mg at 3.15 to 3.28 Å and 3 Sn (1 at 3.19, 1 at 3.23 and 1 at 3.25 Å)", "Sn": "5 Mg at 3.13 to 3.22 Å, 1 Sn at 3.16 Å and 4 In (1 at 3.19, 2 at 3.23 and 1 at 3.25 Å)"}, "shortest_distances_of_other_pairs_Å": {"Mg–Mg": 3.87}, "lowest_mixture_of_other_formulas": [{"formula": "Mg2Sn", "space_group": "Fm-3m", "share_of_atoms": 0.5, "formation_energy_eV_per_atom": -0.26, "structure_is_from": "the Materials Project"}, {"formula": "In", "share_of_atoms": 0.444}, {"formula": "Sn", "share_of_atoms": 0.056}], "energy_above_that_mixture_meV_per_atom": 88}, "structure": {"cell": {"a": 14.72, "b": 10.892, "c": 5.608, "beta": 102.25}, "sites": [["Mg", "4e", 0, 0.125, 0.25], ["Mg", "8f", 0.1689, 0.3756, 0.0821], ["In", "8f", 0.0525, 0.3754, 0.5261], ["In", "8f", 0.1095, 0.1262, 0.7984], ["Sn", "8f", 0.2227, 0.1252, 0.359]], "relaxed_in": "r²SCAN", "before_relaxation": {"source": "a calculated one from the Alexandria database", "space_group": "C2/c", "cell": {"a": 15.213, "b": 10.753, "c": 5.609, "beta": 99.71}, "sites": [["Mg", "4e", 0, 0.1264, 0.25], ["Mg", "8f", 0.1706, 0.3777, 0.0809], ["In", "8f", 0.0563, 0.3774, 0.5229], ["In", "8f", 0.1083, 0.1269, 0.8042], ["Sn", "8f", 0.22, 0.1266, 0.3588]]}}, "notes_on_the_results": {"notes": ["The relaxed crystal is itself among the listed phases, one from Alexandria.", "No moments survive from a start with parallel spins."]}, "run_times": {"relaxation_and_ground_state": ["The learned potential PET-MAD, first guess at the structure, which DFT may not use (18 atoms): 10 s on 4 vCPUs (Intel Xeon).", "r²SCAN single point (18 atoms, 30 k-points, spin-polarised): 26 s on 4 vCPUs (AMD EPYC).", "r²SCAN single point, 3 runs (18 atoms): from 5 s (80 k-points, light settings) to 15 s (80 k-points, spin-polarised, light settings) on 16 vCPUs, summing to 29 s.", "r²SCAN relaxation, 2 runs (18 atoms): 35 s (96 k-points, 4 steps) and 35 s (243 k-points, 8 steps) on 16 vCPUs.", "r²SCAN single point with band energies (18 atoms, 112 k-points, bands at 160 k-points): 30 s on 16 vCPUs (Intel Xeon).", "r²SCAN single point with density of states (18 atoms, 45 k-points, 360-point k-mesh for the density of states): 13 s on 16 vCPUs (AMD EPYC).", "r²SCAN+SOC single point with density of states (18 atoms, 45 k-points, 360-point k-mesh for the density of states): 33 s on 16 vCPUs (AMD EPYC).", "Together these used 49 vCPU-minutes."]}}